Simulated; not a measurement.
{"title": "A matched pair for the selective deposition of Mo: Mo(NtBu)₂(NMe₂)₂, with no inhibitor, on Mo(110) and on TiO₂", "precursor": "Mo(NtBu)₂(NMe₂)₂ [bis(tert-butylimido)bis(dimethylamido)molybdenum]", "co-reactant": "H₂ [hydrogen]", "series": ["Selective deposition: each precursor, with no inhibitor, on two surfaces. The first is bare Mo(110), and the second is amorphous TiO₂ with 4.1 OH per nm²", "Selective deposition: Mo(NtBu)₂(NMe₂)₂ [bis(tert-butylimido)bis(dimethylamido)molybdenum], with no inhibitor, on two surfaces. The first is bare Mo(110), and the second is each member in turn"], "method": "Plane-wave PAW DFT, on periodic slabs. Learned potentials quenched any glass and proposed the poses and paths, and r²SCAN+rVV10 refined the lowest, so it gives the structures, bond lengths and charges. The other functionals' energies are single points on those structures, with hybrids only where the slab has a gap. A lower pose or path may exist, and only a few sorts of first reaction were searched.", "known_errors": "Such calculations failed our test of whether they predict a measured selectivity. A kinetic rule, which we fixed beforehand, turned their energies into a call of growth on one surface, on the other, or with no selectivity. It was right for 22 of 50 published cases (44%), where always saying “no selectivity” is right for 25. Of the 25 selective cases it got 6 and had 3 backwards, and it called 9 of the other 25 selective. Where all the functionals agreed it was right for 19 of 38. On 24 further cases it got 11, as does that same guess. This tests the slabs, the energies and that rule together, and says nothing of any one energy's accuracy. The simpler comparisons of rates that are given here weren't tested themselves, and neither they nor the methods' agreement should be read as a forecast of whether or where a film grows. Each surface is one small, ideal patch, which is taken to stay as it is. A rate is that of the most reactive site that was found, however scarce, so a face with few such sites can seem as reactive as one with many. Steps, grain boundaries, dirt, later reactions, the precursor's decomposition in the gas and the growth of nuclei are left out, so a ratio of first steps' rates isn't a film's selectivity. This method's transition states missed our check against measurements: r²SCAN+rVV10 put 18 of 19, mostly of small molecules on silicon and metals, lower against the gas than experiments do, and was off by 0.38 eV on average (76% of their mean size, or 3.7 decades in a rate at 250 °C), and rev-vdW-DF2 by 0.30 eV (59%). A second check judged r²SCAN+rVV10's mean errors by pass marks that we fixed beforehand. Its measurements are mostly of small molecules, and its desorptions mostly of weakly bound ones, near 200 K. The 55 free-energy barriers to desorption from metals were 22% off, mostly too high, which passes, but is no better than guessing one value for all (rev-vdW-DF2 was 30% off, mostly too low, and misses). Without Au and Ag r²SCAN+rVV10's error is 32%, which would miss. The 31 on bare oxides and graphite were 18% off, which passes (rev-vdW-DF2 was 29% off, and misses). The 20 prefactors of desorption were 1.5 decades off, mostly too high, which only just passes, but is no better than guessing one value for all. The 16 free-energy barriers to a first reaction on metals were 26% off, mostly too low, which misses (rev-vdW-DF2 was 26% off, mostly too low, and misses). The 14 free-energy barriers to a layer's decomposition on metals were 51% off, mostly too high, which misses, and is no better than guessing one value for all (rev-vdW-DF2 was 50% off, and misses). The worst was four times too high, in a perfect layer that left its fragments no free site, and 3 more layers gave no value. The 10 chances that a precursor reacts at a collision were 4.2 decades off, too high in 8, which misses, and is no better than guessing one value for all (rev-vdW-DF2 was 4.0 decades off, too high in 8, and misses). About half of those references are our estimates from the dose that saturates a face, whereas the calculation is for its best site. The 12 chances that H₂ or CH₄ reacts at a collision with a metal were 1.6 decades off, too high in 12, which passes (rev-vdW-DF2 was 1.0 decades off, too high in 10, and passes). The 43 full layers' densities were 27% off, which misses. On metals the outcome was right for 42 of 43 molecules that react on heating, and 18 of 27 that leave whole, which misses. Another 5 of its slowest cases hadn't ended. No rate was checked for a precursor of Mo, Ru or Hf, on a native oxide, or for any precursor on a layer.", "definitions": "Energies are electronic ones, in eV, with no zero-point term. A binding energy, a top and a reaction energy count from the surface and the molecule apart, and are negative where they lie lower. A reaction's top is its highest saddle, or what stands in for one, and its products may lie higher still. Its barrier is that top above the whole molecule's bound state, as it's given. No barrier was searched between that state and the gas or a path's start, so the desorption barrier is taken as the binding's size. A reaction's values are those of the site where its path was followed, and its product may lie lower at another. A table of the fastest reaction's rates takes each method's own fastest at each temperature. A star marks what is bound to the surface, and ·H a molecule or ligand that has taken up a hydrogen.", "rates": {"about": "Rates are by transition-state theory, from each named method's energies on r²SCAN+rVV10's structures, with a value for each temperature. The spread is the range of the methods' logarithms. rev-vdW-DF2 and optB88-vdW are close kin, so their agreement shows little. Gases are ideal, with their translation, rigid rotation, symmetry number and spin. Calculated vibrations are r²SCAN+rVV10's harmonic ones, of the whole molecule and of the surface's light atoms that it engages. A small imaginary one counts as real, and any under 50 cm⁻¹ is raised to that. Estimated vibrations come from a rule of ours, which turns a gas's rigid motions into soft vibrations and is fitted to calculated ones, so their prefactors are only typical ones. On 919 calculated states, most of them outside that fit, it misses the free energy's thermal part by 12% on average (about 13-fold in a rate at 280 °C), and by far more with bulky ligands, so it's shifted to match a like calculated state where there is one. Where H₂ meets a precursor's fragment, the estimate for a top or an added product is instead the median of the like calculated ones, which misses those by 7% on average. Every site is taken to cover 0.2 nm², to match the calculated one, to ignore its neighbours and to trap each molecule that strikes it while it's empty. Desorption follows from that by detailed balance. “At once” marks a constant over kT/h, about 10¹³ s⁻¹, where this theory fails and no spread is given. A reaction's rate is how fast an unreacted site is converted for good, if that were its only reaction. A product can fall back until its by-product leaves, or until a further step uses it up, which is assumed to take a second. Only the time that a site spends unreacted is counted, so a rate can exceed that step's. An H atom that splits off an arriving molecule on a metal is assumed not to return. The rate includes the wait for a molecule, so it can't exceed the collisions, and methods that all reach that limit may still differ on the barrier. Tunnelling, other conformers and a weakly bound molecule's free gliding are left out, so the spread isn't the whole error. These are single steps on an ideal face, and not rates of growth.", "celsius": [150, 250, 350], "pressures_Pa": {"precursor": 10, "co-reactant": 100}}, "surfaces": {"Mo(110)": {"is": "bare Mo(110)", "work_function_eV": {"r²SCAN+rVV10": 4.75}}, "TiO₂": {"is": "amorphous TiO₂ with 4.1 OH per nm²", "note": "This is one patch of 1.5 nm² of one glass, whose sites differ from each other and from other patches'. It has a hollow about 5 Å deep. In r²SCAN+rVV10 its three water molecules gain 1.35, 1.05 and 0.44 eV in turn, so the last is too weakly bound to stay even in moist air, and the second would probably desorb in a hot, dry reactor.", "slab's_band_edges_from_the_vacuum_eV": {"r²SCAN+rVV10": {"highest_filled": -7.82, "lowest_empty": -4.6}, "HSE06-D3(BJ)": {"highest_filled": -8.55, "lowest_empty": -4.15}}}}, "precursor_on_the_clean_surfaces": {"Mo(110)": {"cell": "1.54 nm², 88 atoms before the gas, 3×3 k-points and 510 eV", "whole_molecule": {"held_by": "4 bonds between its N and the face's Mo and 4 bonds between its Mo and the face's Mo", "shortest_distances_Å": {"its N to the face's Mo": 1.97, "its Mo to the face's Mo": 2.65}, "its_most_stretched_bond": "Mo–N, by 18%", "bader_charge_of_the_bound_molecule_e": -1.7, "binding_energy_eV": {"r²SCAN+rVV10": -5.3, "rev-vdW-DF2": -4.66, "optB88-vdW": -4.65, "spread": "0.65 eV (12%)"}, "vibrations": "calculated", "desorption": {"log10_prefactor_per_second_at_250_C": 24.0, "log10_rate_constant_per_second": {"r²SCAN+rVV10": [-39.7, -27.5, -19.2], "rev-vdW-DF2": [-32.1, -21.3, -14.1], "optB88-vdW": [-31.9, -21.2, -14.0], "spread": [7.8, 6.3, 5.2]}}}, "fastest_reaction_by_r²SCAN+rVV10_at_250_C": {"equation": "Mo(NtBu)₂(NMe₂)₂ → Mo(NtBu)(NMe₂)₂* + NtBu*", "sort": "scission of its Mo–NtBu bond", "lengths_at_its_top_Å": {"Mo–N, parting": 3.67}, "bader_charge_of_the_gas's_atoms_at_its_end_e": -1.91, "barrier_eV": {"r²SCAN+rVV10": 0.47, "rev-vdW-DF2": 0.46, "optB88-vdW": 0.43, "spread": "0.04 eV (9%)"}, "reaction_energy_eV": {"r²SCAN+rVV10": -6.19, "rev-vdW-DF2": -5.48, "optB88-vdW": -5.5, "spread": "0.71 eV (11%)"}, "vibrations": "calculated", "log10_prefactor_per_second_at_250_C": 13.8}, "log10_rate_of_the_fastest_reaction_per_site_per_second": {"r²SCAN+rVV10": [4.2, 4.1, 4.1], "rev-vdW-DF2": [4.2, 4.1, 4.1], "optB88-vdW": [4.2, 4.1, 4.1], "spread": [0.0, 0.0, 0.0]}, "other_reactions": [{"equation": "Mo(NtBu)₂(NMe₂)₂ → Mo(NtBu)₂(NMe₂)* + NMe₂*", "doubts": ["Some of these results are doubtful; see the notes after them."], "r²SCAN+rVV10": {"reaction_energy_eV": -5.79}, "notes_on_the_results": {"doubts": ["Its reaction energy is that of a lower form of the product, to which no way was calculated."]}}, {"equation": "Mo(NtBu)₂(NMe₂)₂ → C₁₂H₂₉MoN₄* + H*, by C–H scission", "doubts": ["Some of these results are doubtful; see the notes after them."], "r²SCAN+rVV10": {"reaction_energy_eV": -6.25}, "notes_on_the_results": {"doubts": ["Another proposed path, which might be lower, came to nothing in DFT.", "Its reaction energy is that of a lower form of the product, to which no way was calculated."]}}]}, "TiO₂": {"cell": "1.46 nm², 117 atoms before the gas, 1×1 k-points and 540 eV", "doubts": ["Some of these results are doubtful; see the notes after them."], "whole_molecule": {"held_by": "2 bonds between its N and the face's Ti and 1 bond between its Mo and the face's O", "shortest_distances_Å": {"its N to the face's Ti": 2.25, "its Mo to the face's O": 2.45}, "its_most_stretched_bond": "Mo–N, by 8%", "bader_charge_of_the_bound_molecule_e": 0.28, "binding_energy_eV": {"r²SCAN+rVV10": -1.87, "rev-vdW-DF2": -1.41, "optB88-vdW": -1.82, "HSE06-D3(BJ)": -1.82, "ωB97M-V": -2.0, "spread": "0.59 eV (32%)"}, "vibrations": "calculated", "desorption": {"log10_prefactor_per_second_at_250_C": 24.5, "log10_rate_constant_per_second": {"r²SCAN+rVV10": [4.4, 8.2, 10.8], "rev-vdW-DF2": [9.9, 12.7, "at once"], "optB88-vdW": [4.9, 8.7, 11.2], "HSE06-D3(BJ)": [5.0, 8.7, 11.2], "ωB97M-V": [2.9, 7.0, 9.8], "spread": [7.0, 5.7, null]}}}, "fastest_reaction_by_r²SCAN+rVV10_at_250_C": {"equation": "O–H* + Mo(NtBu)₂(NMe₂)₂ → O–Mo(NtBu)₂(NMe₂)* + HNMe₂", "doubts": ["Some of these results are doubtful; see the notes after them."], "sort": "exchange of its NMe₂ with the face's O–H", "lengths_at_its_top_Å": {"O–H, parting": 1.12, "H–N, forming": 1.48, "Mo–O, forming": 2.8}, "barrier_eV": {"r²SCAN+rVV10": 0.32, "rev-vdW-DF2": 0.26, "optB88-vdW": 0.23, "HSE06-D3(BJ)": 0.21, "spread": "0.11 eV (34%)"}, "reaction_energy_with_the_by_product_in_the_gas_eV": {"r²SCAN+rVV10": -0.93, "rev-vdW-DF2": -0.66, "optB88-vdW": -0.97, "HSE06-D3(BJ)": -0.78, "spread": "0.31 eV (33%)"}, "desorption_barrier_of_the_by_product_eV": {"r²SCAN+rVV10": 1.7, "rev-vdW-DF2": 1.47, "optB88-vdW": 1.66, "HSE06-D3(BJ)": 1.69, "spread": "0.23 eV (14%)"}, "vibrations": "calculated and estimated", "log10_prefactor_per_second_at_250_C": 13.9, "notes_on_the_results": {"doubts": ["Another proposed path, which might be lower, came to nothing in DFT."]}}, "log10_rate_of_the_fastest_reaction_per_site_per_second": {"r²SCAN+rVV10": [4.2, 4.1, 4.0], "rev-vdW-DF2": [4.1, 3.4, 2.0], "optB88-vdW": [4.2, 4.1, 4.0], "HSE06-D3(BJ)": [4.2, 4.1, 3.6], "spread": [0.1, 0.7, 2.0]}, "other_reactions": [{"equation": "O–H* + Mo(NtBu)₂(NMe₂)₂ → O–Mo(NtBu)(NHtBu)(NMe₂)₂*", "r²SCAN+rVV10": {"reaction_energy_eV": -2.39}, "notes_on_the_results": {"doubts": ["At 250 °C its product mostly falls back."]}}, {"equation": "Mo(NtBu)₂(NMe₂)₂ → Mo(NtBu)₂(NMe₂)* + NMe₂*", "doubts": ["Some of these results are doubtful; see the notes after them."], "r²SCAN+rVV10": {"reaction_energy_eV": -1.54}, "notes_on_the_results": {"doubts": ["At 250 °C its product mostly falls back.", "Another proposed path, which might be lower, came to nothing in DFT.", "One of its bonds parts where no saddle was located, so its saddle is that of another stage.", "Its saddle is very loose, or another motion's."]}}], "notes_on_the_results": {"doubts": ["D3's coefficients for Mo switch near these structures, by a step of about 0.13 eV for each such atom, so HSE06-D3(BJ)'s values are less sure."]}}}, "co_reactant_on_the_clean_surface": {"Mo(110)": {"cell": "1.12 nm², 64 atoms before the gas, 3×3 k-points and 510 eV", "whole_molecule": {"held_by": "2 bonds between its H and the face's Mo", "shortest_distances_Å": {"its H to the face's Mo": 1.88}, "its_most_stretched_bond": "H–H, by 17%", "bader_charge_of_the_bound_molecule_e": -0.17, "binding_energy_eV": {"r²SCAN+rVV10": -0.5, "rev-vdW-DF2": -0.4, "optB88-vdW": -0.35, "spread": "0.15 eV (30%)"}, "vibrations": "calculated", "desorption": {"log10_prefactor_per_second_at_250_C": 14.5, "log10_rate_constant_per_second": {"r²SCAN+rVV10": [9.2, 10.2, 10.9], "rev-vdW-DF2": [10.3, 11.1, 11.7], "optB88-vdW": [10.9, 11.6, 12.1], "spread": [1.7, 1.4, 1.2]}}}, "fastest_reaction_by_r²SCAN+rVV10_at_250_C": {"equation": "H₂ → H* + H*", "sort": "scission of its H–H bond", "lengths_at_its_top_Å": {"H–H, parting": 1.06}, "bader_charge_of_the_gas's_atoms_at_its_end_e": -0.98, "barrier_eV": {"r²SCAN+rVV10": 0.05, "rev-vdW-DF2": 0.07, "optB88-vdW": 0.08, "spread": "0.03 eV"}, "top_eV": {"r²SCAN+rVV10": -0.45, "rev-vdW-DF2": -0.34, "optB88-vdW": -0.27, "spread": "0.18 eV (40%)"}, "reaction_energy_eV": {"r²SCAN+rVV10": -1.62, "rev-vdW-DF2": -1.41, "optB88-vdW": -1.33, "spread": "0.29 eV (18%)"}, "vibrations": "calculated"}, "log10_rate_of_the_fastest_reaction_per_site_per_second": {"r²SCAN+rVV10": [6.3, 6.2, 6.2], "rev-vdW-DF2": [6.3, 6.2, 6.1], "optB88-vdW": [6.2, 6.2, 6.1], "spread": [0.1, 0.0, 0.1]}}}, "co_reactant_on_what_the_precursor_leaves_at_250_C": {"TiO₂": {"the_fragment": "It's the product of O–H* + Mo(NtBu)₂(NMe₂)₂ → O–Mo(NtBu)₂(NMe₂)* + HNMe₂. The fragment is taken as given. By r²SCAN+rVV10 at 250 °C and 10 Pa it forms at 10^4.1 s⁻¹ for each site. That first reaction has doubts of its own. An atom that is called the face's may be the fragment's.", "cell": "1.46 nm², 154 atoms before the gas, 1×1 k-points and 540 eV", "doubts": ["Some of these results are doubtful; see the notes after them."], "whole_molecule": {"held_by": "no bond or hydrogen bond, going by distances", "shortest_distances_Å": {"its H to the face's Mo": 2.47}, "bader_charge_of_the_bound_molecule_e": 0.01, "binding_energy_eV": {"r²SCAN+rVV10": -0.19, "rev-vdW-DF2": -0.11, "optB88-vdW": -0.13, "HSE06-D3(BJ)": -0.16, "ωB97M-V": -0.22, "spread": "0.11 eV (58%)"}, "vibrations": "calculated", "desorption": {"log10_rate_constant_per_second": {"r²SCAN+rVV10": ["at once", "at once", "at once"], "rev-vdW-DF2": ["at once", "at once", "at once"], "optB88-vdW": ["at once", "at once", "at once"], "HSE06-D3(BJ)": ["at once", "at once", "at once"], "ωB97M-V": [12.7, 13.0, "at once"]}}}, "fastest_reaction_by_r²SCAN+rVV10_at_250_C": {"equation": "Mo(NtBu)₂(NMe₂)* + H₂ → MoH(NtBu)₂* + HNMe₂, with further changes of bonds", "sort": "transfer of its hydrogen to the fragment's NMe₂", "lengths_at_its_top_Å": {"H–H, parting": 0.92, "H–N, forming": 1.52, "Mo–H, forming": 1.88}, "barrier_eV": {"r²SCAN+rVV10": 0.47, "rev-vdW-DF2": 0.52, "optB88-vdW": 0.5, "HSE06-D3(BJ)": 0.31, "ωB97M-V": 0.44, "spread": "0.21 eV (45%)"}, "top_eV": {"r²SCAN+rVV10": 0.28, "rev-vdW-DF2": 0.41, "optB88-vdW": 0.37, "HSE06-D3(BJ)": 0.15, "ωB97M-V": 0.21, "spread": "0.26 eV (93%)"}, "reaction_energy_with_the_by_product_in_the_gas_eV": {"r²SCAN+rVV10": 0.47, "rev-vdW-DF2": 0.43, "optB88-vdW": 0.52, "HSE06-D3(BJ)": -0.02, "ωB97M-V": 0.12, "spread": "0.54 eV (115%)"}, "desorption_barrier_of_the_by_product_eV": {"r²SCAN+rVV10": 1.11, "rev-vdW-DF2": 0.94, "optB88-vdW": 1.1, "HSE06-D3(BJ)": 1.06, "ωB97M-V": 1.12, "spread": "0.18 eV (16%)"}, "vibrations": "calculated", "log10_prefactor_per_second_at_250_C": 11.2, "notes_on_the_results": {"doubts": ["Bonds other than its own changed too, and the energies include that."]}}, "log10_rate_of_the_fastest_reaction_per_site_per_second": {"r²SCAN+rVV10": [-1.1, -0.4, 0.2], "rev-vdW-DF2": [-2.7, -1.7, -0.9], "optB88-vdW": [-2.2, -1.2, -0.6], "HSE06-D3(BJ)": [0.4, 0.9, 1.2], "ωB97M-V": [-0.4, 0.3, 0.7], "spread": [3.1, 2.6, 2.1]}, "other_reactions": [{"equation": "Mo(NtBu)₂(NMe₂)* + H₂ → MoH(NtBu)(NHtBu)(NMe₂)*, with further changes of bonds", "doubts": ["Some of these results are doubtful; see the notes after them."], "r²SCAN+rVV10": {"top_eV": 0.45, "reaction_energy_eV": -0.96}, "notes_on_the_results": {"doubts": ["At 250 °C its product mostly falls back.", "Bonds other than its own changed too, and the energies include that.", "Its reaction energy is that of a lower form of the product, to which no way was calculated."]}}], "notes_on_the_results": {"doubts": ["D3's coefficients for Mo switch near these structures, by a step of about 0.13 eV for each such atom, so HSE06-D3(BJ)'s values are less sure."]}}}, "comparison": {"about": "These are calculated steps on ideal slabs, and no forecast of whether or where a film grows, even where the methods agree. A rule that we built on such steps called 22 of 50 published cases of selective deposition rightly (44%), where always saying “no selectivity” gets 25. What follows comes from the same states as the rates above. The precursor's uptake is how often an empty site gains it for at least a second. Where the bound molecule stays that long, every collision is assumed to count, less any that a calculated saddle before that state turns back. Otherwise it's the collisions times the chance of its likeliest reaction that leaves its central atom there. It has a range where a product can fall back or carry that atom off, or where the whole molecule, if it ignored its neighbours, would fill most sites but leaves within a second, as the further step that uses that state up takes a second or no time. Where r²SCAN+rVV10 has a by-product leave within that second, its calculated exit is the further step, and gives no range.", "log10_of_the_precursor's_uptake_on_Mo(110)_over_that_on_TiO₂": {"r²SCAN+rVV10": [0.0, 0.0, 0.1], "rev-vdW-DF2": [0.0, 0.7, "0.5 to 2.1"], "optB88-vdW": [0.0, 0.0, 0.0], "spread": [0.0, 0.7, 2.1]}, "at_250_C": "By r²SCAN+rVV10, on Mo(110) the precursor binds by 5.3 eV and stays, and is assumed to be taken up at every collision, which is an upper limit, as any barrier on its way in is left out. On TiO₂ the precursor is taken up by reacting (O–H* + Mo(NtBu)₂(NMe₂)₂ → O–Mo(NtBu)₂(NMe₂)* + HNMe₂), at about 10^4 s⁻¹. Its calculated uptake is within tenfold on the two by all 3 methods. It's over 1 s⁻¹ on both by all 3 methods."}, "run_times": {"about": "Measured hours of all the calculations that this pair draws on, most of which other records share. A card is a GPU.", "programs": ["dft", "dft", "PET-MAD-S 1.6.0", "simple-dftd3 1.7"], "r²SCAN+rVV10": {"core_hours": 2103.19, "card_hours": 0.09}, "rev-vdW-DF2": {"core_hours": 92.39}, "optB88-vdW": {"core_hours": 97.12}, "HSE06-D3(BJ)": {"core_hours": 132.65, "card_hours": 0.01}, "ωB97M-V": {"core_hours": 258.04, "card_hours": 0.02}, "searches, and other runs": {"core_hours": 420.14, "card_hours": 0.2}}}